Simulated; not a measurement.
{"subject": "Diffusion of H along the coherent interface of W(001) with TiN(001)", "series": ["Solutes and the host's own atoms diffusing along the coherent interface of W(001) with TiN(001), in which the moving element changes", "Diffusion of H along interfaces of W (bcc), in which the liner or cap changes"], "method": "Plane-wave PAW r²SCAN, at a cutoff of 510 eV, with no spin–orbit coupling, zero-point energy, tunnelling or entropy. The periodic cell has 136 sites and one defect, 9.0 Å from its images. Its size is fixed, as are the atoms at its second interface, 15.0 Å away through the W and 8.7 Å on the other side. The perfect crystal's cell has 128 sites, and meshes that are about as dense. A learned potential proposed the defect's forms and the hops between them, some of several atoms at once, from 4.5 Å into the W, where heights are negative, to 1.0 Å beyond the interface. The guest wasn't tried on the sites of the TiN or inside that, where it may lie lower. An optimiser of ours then relaxed on r²SCAN's forces the forms that might be lowest, and the forms and saddles of the lowest routes, aiming at 0.03 eV/Å, on 5 k-points and with a Gaussian smearing of 0.25 eV. Those runs had no spin. Hops in which atoms pass from site to site in a ring round the cell were left out. Each relaxed hop was traced from end to end, in steps that move no atom by more than about 0.7 Å, so a short one may have no points but its ends and its top. No frequencies were calculated. Each energy is a single point on 32 k-points, with a search for lower electronic states, extrapolated from a smearing of 0.15 eV. There the program solves a few k-points and interpolates to the rest, and the search's trials take a coarser mesh. The other methods are such single points on r²SCAN's deciding structures, on 32 k-points, scaled to their own volume of W: PBEsol (480 eV, lengths × 0.9952) and RPBE (480 eV, lengths × 1.0091). Lengths, charges and moments are r²SCAN's. A route is a chain of hops that carries H on without end, at least partly along the named direction, and its migration barrier is its highest point over that defect's lowest form. Each activation energy counts from the lowest state in its own cell, so where the interface binds the mover it can have a higher one than the crystal and still carry more. An activation energy adds the cost of forming that defect from the lowest state of H in the same cell, with the host's atoms taken from or given to the perfect crystal. H was made to travel only as an interstitial.", "known_errors": "In random cases without a gap, a second search, twice as hard and on another potential, changed the easiest direction's value by 0.03 eV on average (2% of the mean value), and by over 0.1 eV in 4 of 32, and the other direction's by 0.02 eV on average (1% of the mean value), and by over 0.1 eV in 3 of 32. In tests, mostly of metals' grain boundaries, a new search in a cell of about twice the area changed the easiest direction's value by 0.15 eV on average (8% of the mean value), and by over 0.1 eV in 7 of 12, and the other direction's by 0.13 eV on average (6% of the mean value), and by over 0.1 eV in 3 of 11. One ordered boundary or interface at 0 K isn't a real one, which is more disordered and has many routes.", "lab_check": "This sort missed its lab check, of activation energies along wires' interfaces. Differences between liners or caps were off by 0.39 eV, or 128% of their measured size. Real liners and caps are often amorphous, and ours are crystals.", "clean_interface": {"method": "r²SCAN", "surface_cells_of_wire_and_partner": [1, 1], "angle_between_their_shortest_lattice_vectors_deg": 0.0, "wire_strain_percent": 0, "partner_principal_strains_percent": [5.9, 5.9], "wire_thickness_A": 15.0, "partner_thickness_A": 8.7, "wire_atoms_in_a_full_layer": 8, "wire_atoms_added_at_the_interface": 0, "wires_outer_layers": [{"atoms": 8, "spacing_from_the_partners_first_layer_A": 1.96}], "pairs_across_the_interface": {"W-N": {"shortest_A": 2.02, "within_2.8_A": {"pairs_per_nm2": 10.0, "mean_A": 2.02}}, "W-Ti": {"shortest_A": 2.93, "within_3.86_A": {"pairs_per_nm2": 49.8, "mean_A": 3.03}}}, "work_of_separation_J_m2": 5.52, "work_of_parting_one_layer_within_the_wire_J_m2": 8.36, "found_by": "learned potentials' searches over translations and the number of the wire's atoms, with the lowest forms relaxed in r²SCAN. The orientation and termination were chosen, and the interface was kept sharp."}, "in_the_perfect_crystal": [{"defect": "H on a site", "searched": {"PET-MAD": {"starts": 7, "forms": 2}, "r²SCAN": {"forms": 2}}, "forms": [{"form": "A", "H": {"neighbours_A": {"W": [1.87, 2.23, 2.26, 2.26, 2.28]}, "next_atom_beyond_those_A": 3.38, "Voronoi_volume_A3": 13.8, "from_the_nearest_W_site_A": 1.29, "Bader_charge_e": -0.4}, "over_the_lowest_form_eV": {"r²SCAN": 0.0}}], "lowest_form_over_the_lowest_state_of_H_here_eV": {"r²SCAN": 2.3, "PBEsol": 2.12, "RPBE": 2.0}}, {"defect": "H as an interstitial", "searched": {"PET-MAD": {"starts": 18, "forms": 1, "paths": 11}, "r²SCAN": {"forms": 1, "paths": 1}}, "forms": [{"form": "A", "H": {"neighbours_A": {"W": [1.83, 1.83, 1.84, 1.84]}, "next_atom_beyond_those_A": 2.86, "Voronoi_volume_A3": 8.8, "Bader_charge_e": -0.59}, "over_the_lowest_form_eV": {"r²SCAN": 0.0}}], "lowest_form_over_the_lowest_state_of_H_here_eV": {"r²SCAN": 0.0, "PBEsol": 0.0, "RPBE": 0.0}, "main_hops": [{"hop": 1, "between_forms": ["A", "A"], "atoms_that_move_A": [["H", 1.11]], "H_at_the_top": {"neighbours_A": {"W": [1.77, 1.77, 1.79]}, "next_atom_beyond_those_A": 2.31, "Voronoi_volume_A3": 8.9, "Bader_charge_e": -0.57}, "top_over_its_two_ends_eV": {"r²SCAN": [0.22, 0.22]}, "top_over_the_lowest_form_eV": {"r²SCAN": 0.22}}], "lowest_route_in_any_direction": {"hops_in_a_repeat": 4, "repeat_A": 3.17, "highest_hop": 1, "migration_barrier_eV": {"r²SCAN": 0.22, "PBEsol": 0.21, "RPBE": 0.2}}}], "at_the_interface": [{"defect": "H on a site", "searched": {"PET-MAD": {"starts": 11, "forms": 3}, "r²SCAN": {"forms": 1}}, "forms": [{"form": "A", "H": {"height_A": -1.21, "neighbours_A": {"W": [1.86, 2.03, 2.03]}, "next_atom_beyond_those_A": 2.61, "Voronoi_volume_A3": 13.0, "from_the_nearest_W_site_A": 1.35, "Bader_charge_e": -0.45}, "over_the_lowest_form_eV": {"r²SCAN": 0.0}}], "lowest_form_over_the_lowest_state_of_H_here_eV": {"r²SCAN": 2.32, "PBEsol": 2.46, "RPBE": 2.08}}, {"defect": "H as an interstitial", "searched": {"PET-MAD": {"starts": 76, "forms": 12, "paths": 133}, "r²SCAN": {"forms": 2, "paths": 4, "further_tops_looked_at": 7}}, "forms": [{"form": "A", "H": {"height_A": -0.77, "neighbours_A": {"Ti": [1.87], "W": [1.88, 1.88, 1.9]}, "next_atom_beyond_those_A": 2.6, "Voronoi_volume_A3": 9.1, "Bader_charge_e": -0.58}, "over_the_lowest_form_eV": {"r²SCAN": 0.0}}], "lowest_form_over_the_lowest_state_of_H_here_eV": {"r²SCAN": 0.0, "PBEsol": 0.0, "RPBE": 0.0}, "main_hops": [{"hop": 1, "between_forms": ["A", "A"], "atoms_that_move_A": [["H", 0.9]], "H_at_the_top": {"height_A": -0.78, "neighbours_A": {"Ti": [1.84], "W": [1.85, 1.86]}, "next_atom_beyond_those_A": 2.28, "Voronoi_volume_A3": 9.1, "Bader_charge_e": -0.59}, "top_over_its_two_ends_eV": {"r²SCAN": [0.1, 0.1]}, "top_over_the_lowest_form_eV": {"r²SCAN": 0.1}}, {"hop": 2, "between_forms": ["A", "A"], "atoms_that_move_A": [["H", 1.9]], "H_at_the_top": {"height_A": -0.28, "neighbours_A": {"W": [1.77, 1.77], "Ti": [2.02, 2.03], "N": [2.14, 2.15]}, "next_atom_beyond_those_A": 2.74, "Voronoi_volume_A3": 8.4, "Bader_charge_e": -0.53}, "top_over_its_two_ends_eV": {"r²SCAN": [0.41, 0.41]}, "top_over_the_lowest_form_eV": {"r²SCAN": 0.41}}], "lowest_route_along_[010]": {"hops_in_a_repeat": 4, "repeat_A": {"[010]": 3.17, "[-100]": 3.17}, "highest_hop": 2, "migration_barrier_eV": {"r²SCAN": 0.41, "PBEsol": 0.43, "RPBE": 0.4}}, "lowest_route_along_[-100]": {"hops_in_a_repeat": 4, "repeat_A": {"[010]": 3.17, "[-100]": 3.17}, "highest_hop": 2, "migration_barrier_eV": {"r²SCAN": 0.41, "PBEsol": 0.43, "RPBE": 0.4}}}], "result": {"in the perfect crystal": {"carried_in_r²SCAN_by": "H as an interstitial", "activation_energy_eV": {"r²SCAN": 0.22, "PBEsol": 0.21, "RPBE": 0.2}}, "along [010]": {"carried_in_r²SCAN_by": "H as an interstitial", "activation_energy_eV": {"r²SCAN": 0.41, "PBEsol": 0.43, "RPBE": 0.4}}, "along [-100]": {"carried_in_r²SCAN_by": "H as an interstitial", "activation_energy_eV": {"r²SCAN": 0.41, "PBEsol": 0.43, "RPBE": 0.4}}, "segregation_energy_eV_negative_if_bound": {"r²SCAN": -0.57, "PBEsol": -0.63, "RPBE": -0.56}, "easiest_top_over_the_lowest_state_in_the_perfect_crystal_eV": {"r²SCAN": -0.16, "PBEsol": -0.2, "RPBE": -0.16}, "easiest_direction_less_the_perfect_crystal_eV": {"r²SCAN": 0.19, "PBEsol": 0.23, "RPBE": 0.2}, "agreement": "The methods agree on the sign. In r²SCAN, PBEsol and RPBE the activation energy is higher along the interface. They span 0.04 eV, or 17% of the largest.", "with_the_segregation_energy_counted": {"about": "That difference plus the segregation energy is the change in the activation energy of the flux of H, while it's dilute and in equilibrium with the perfect crystal. A strongly bound one soon fills its sites, and then gains less.", "easiest_direction_less_the_perfect_crystal_eV": {"r²SCAN": -0.38, "PBEsol": -0.4, "RPBE": -0.36}, "agreement": "The methods agree on the sign. In r²SCAN, PBEsol and RPBE that flux has a lower activation energy along the interface. They span 0.04 eV, or 10% of the largest."}, "log10_rates": {"about": "The common logarithm of (kT/h) exp(−E/kT), per second, with that activation energy as E. The prefactor is assumed, and entropies and correlation are left out, so it may be off by a few powers of ten.", "at_100_C": {"easiest direction": {"r²SCAN": 7.4, "PBEsol": 7.1, "RPBE": 7.5, "spread": 0.4}, "perfect crystal": {"r²SCAN": 9.9, "PBEsol": 10.1, "RPBE": 10.2, "spread": 0.3}}, "at_400_C": {"easiest direction": {"r²SCAN": 10.1, "PBEsol": 9.9, "RPBE": 10.2, "spread": 0.3}, "perfect crystal": {"r²SCAN": 11.5, "PBEsol": 11.6, "RPBE": 11.6, "spread": 0.1}}}}, "structures": {"of": "H as an interstitial, at the interface, relaxed in r²SCAN", "cell_A": [[6.3378, 6.3378, 0.0], [-6.3378, 6.3378, 0.0], [0.0, 0.0, 23.6875]], "interface_at_z_A": 11.84, "symbols": "W W W W Ti N Ti N Ti N Ti N W W W W Ti N Ti N Ti N Ti N W W W W W W W W W W W W W W W W W W W W W W W W W W W W W W W W Ti N Ti N Ti N Ti N Ti N Ti N Ti N Ti N Ti N Ti N Ti N Ti N W W W W W W W W W W W W W W W W W W W W W W W W W W W W W W W W Ti N Ti N Ti N Ti N Ti N Ti N Ti N Ti N Ti N Ti N Ti N Ti N H", "lowest_form_A": [[-4.54, 7.7, 21.98], [1.37, 4.97, 21.98], [-1.37, 4.54, 21.98], [-1.8, 8.14, 21.98], [1.67, 4.66, 19.01], [0.1, 3.07, 18.94], [1.5, 1.67, 19.01], [3.07, 3.27, 18.94], [-1.5, 7.83, 19.01], [-3.07, 6.24, 18.94], [-1.67, 4.84, 19.01], [-0.1, 6.44, 18.94], [-1.37, 10.87, 21.98], [4.54, 8.14, 21.98], [1.8, 7.7, 21.98], [1.37, 11.31, 21.98], [4.84, 7.83, 19.01], [3.27, 6.24, 18.94], [4.66, 4.84, 19.01], [6.24, 6.44, 18.94], [1.67, 11.0, 19.01], [0.1, 9.41, 18.94], [1.5, 8.01, 19.01], [3.07, 9.6, 18.94], [3.13, 3.2, 23.51], [0.03, 3.13, 23.51], [-0.04, 6.37, 23.51], [-3.14, 6.3, 23.51], [-4.75, 7.92, 1.41], [1.58, 4.76, 1.41], [-1.58, 4.75, 1.41], [-1.59, 7.93, 1.41], [3.17, 3.17, 3.0], [-0.0, 3.17, 3.0], [-0.0, 6.34, 3.0], [-3.17, 6.34, 3.0], [-1.58, 4.75, 4.57], [-1.59, 7.92, 4.57], [-4.75, 7.92, 4.57], [1.58, 4.76, 4.57], [-0.0, 6.34, 6.17], [-3.17, 6.34, 6.17], [3.16, 3.17, 6.16], [-0.0, 3.17, 6.16], [-1.59, 4.75, 7.73], [-1.58, 7.92, 7.73], [1.58, 1.59, 7.73], [1.58, 4.75, 7.73], [-0.0, 6.34, 9.36], [-3.16, 6.34, 9.35], [3.17, 3.17, 9.36], [-0.0, 3.17, 9.36], [-1.59, 4.75, 10.86], [-1.59, 7.92, 10.86], [1.59, 1.6, 10.87], [1.58, 4.75, 10.86], [0.0, 3.16, 12.77], [1.58, 4.75, 12.88], [3.16, 3.18, 12.76], [1.59, 1.6, 12.89], [-3.14, 6.33, 12.78], [-1.58, 7.92, 12.88], [-0.01, 6.34, 12.75], [-1.59, 4.75, 12.88], [1.58, 4.75, 14.85], [0.0, 3.16, 14.87], [1.6, 1.61, 14.86], [3.16, 3.18, 14.87], [-1.58, 7.91, 14.85], [-3.16, 6.33, 14.87], [-1.58, 4.76, 14.85], [-0.01, 6.34, 14.87], [-0.05, 3.21, 16.97], [1.55, 4.78, 16.97], [-3.12, 9.46, 16.97], [-4.72, 7.89, 16.97], [-3.22, 6.38, 16.96], [-1.61, 7.95, 16.97], [0.05, 6.29, 16.97], [-1.56, 4.72, 16.97], [6.3, 6.37, 23.51], [3.2, 6.3, 23.51], [3.13, 9.54, 23.51], [0.03, 9.47, 23.51], [-1.58, 11.08, 1.41], [4.74, 7.93, 1.41], [1.59, 7.91, 1.41], [1.58, 11.1, 1.41], [6.34, 6.34, 2.99], [3.17, 6.34, 2.99], [3.17, 9.51, 2.99], [-0.0, 9.51, 3.0], [1.58, 7.92, 4.57], [1.58, 11.09, 4.57], [-1.59, 11.09, 4.57], [4.75, 7.92, 4.57], [3.16, 9.51, 6.16], [-0.0, 9.51, 6.16], [6.34, 6.34, 6.16], [3.17, 6.34, 6.16], [1.58, 7.92, 7.73], [1.58, 11.09, 7.73], [4.75, 4.75, 7.72], [4.75, 7.92, 7.72], [3.17, 9.5, 9.36], [-0.0, 9.51, 9.36], [6.32, 6.34, 9.29], [3.16, 6.34, 9.36], [1.58, 7.92, 10.86], [1.59, 11.07, 10.87], [4.75, 4.75, 10.85], [4.75, 7.92, 10.86], [3.18, 6.33, 12.76], [4.75, 7.92, 12.88], [6.3, 6.34, 12.82], [4.75, 4.75, 12.88], [0.0, 9.49, 12.77], [1.59, 11.08, 12.9], [3.16, 9.51, 12.76], [1.58, 7.92, 12.88], [4.74, 7.93, 14.86], [3.17, 6.33, 14.87], [4.73, 4.74, 14.86], [6.32, 6.35, 14.88], [1.6, 11.06, 14.86], [0.0, 9.5, 14.87], [1.58, 7.92, 14.85], [3.16, 9.51, 14.87], [3.12, 6.38, 16.97], [4.72, 7.95, 16.97], [0.05, 12.63, 16.96], [-1.56, 11.06, 16.97], [-0.04, 9.55, 16.96], [1.56, 11.12, 16.97], [3.21, 9.46, 16.97], [1.61, 7.89, 16.97], [-5.7, 6.34, 11.08]], "top_of_the_easiest_route_A": [[-4.54, 7.7, 21.98], [1.37, 4.97, 21.98], [-1.37, 4.54, 21.98], [-1.8, 8.14, 21.98], [1.67, 4.66, 19.01], [0.1, 3.07, 18.94], [1.5, 1.67, 19.01], [3.07, 3.27, 18.94], [-1.5, 7.83, 19.01], [-3.07, 6.24, 18.94], [-1.67, 4.84, 19.01], [-0.1, 6.44, 18.94], [-1.37, 10.87, 21.98], [4.54, 8.14, 21.98], [1.8, 7.7, 21.98], [1.37, 11.31, 21.98], [4.84, 7.83, 19.01], [3.27, 6.24, 18.94], [4.66, 4.84, 19.01], [6.24, 6.44, 18.94], [1.67, 11.0, 19.01], [0.1, 9.41, 18.94], [1.5, 8.01, 19.01], [3.07, 9.6, 18.94], [3.13, 3.2, 23.51], [0.03, 3.13, 23.51], [-0.04, 6.37, 23.51], [-3.14, 6.3, 23.51], [-4.75, 7.92, 1.41], [1.58, 4.76, 1.41], [-1.58, 4.75, 1.41], [-1.59, 7.93, 1.41], [3.17, 3.17, 2.99], [-0.0, 3.17, 3.0], [-0.0, 6.34, 3.0], [-3.17, 6.34, 2.99], [-1.58, 4.75, 4.57], [-1.59, 7.92, 4.57], [-4.75, 7.92, 4.57], [1.58, 4.76, 4.57], [-0.0, 6.34, 6.17], [-3.17, 6.34, 6.16], [3.17, 3.17, 6.17], [-0.0, 3.17, 6.17], [-1.59, 4.75, 7.73], [-1.59, 7.92, 7.73], [1.58, 1.59, 7.73], [1.58, 4.76, 7.73], [-0.0, 6.34, 9.36], [-3.16, 6.34, 9.33], [3.17, 3.17, 9.35], [-0.01, 3.18, 9.35], [-1.6, 4.76, 10.85], [-1.6, 7.92, 10.85], [1.58, 1.63, 10.86], [1.58, 4.76, 10.85], [0.0, 3.17, 12.76], [1.58, 4.76, 12.88], [3.16, 3.18, 12.76], [1.58, 1.67, 12.91], [-3.14, 6.33, 12.79], [-1.59, 7.92, 12.88], [-0.02, 6.34, 12.76], [-1.59, 4.76, 12.88], [1.59, 4.76, 14.85], [0.0, 3.17, 14.87], [1.58, 1.64, 14.87], [3.16, 3.18, 14.87], [-1.57, 7.92, 14.85], [-3.16, 6.33, 14.87], [-1.58, 4.75, 14.85], [-0.01, 6.34, 14.87], [-0.05, 3.22, 16.97], [1.55, 4.79, 16.97], [-3.12, 9.46, 16.97], [-4.72, 7.9, 16.97], [-3.22, 6.38, 16.96], [-1.62, 7.95, 16.97], [0.05, 6.29, 16.97], [-1.56, 4.72, 16.97], [6.3, 6.37, 23.51], [3.2, 6.3, 23.51], [3.13, 9.54, 23.51], [0.03, 9.47, 23.51], [-1.58, 11.08, 1.41], [4.74, 7.93, 1.41], [1.59, 7.92, 1.41], [1.58, 11.1, 1.41], [6.34, 6.34, 3.0], [3.17, 6.34, 3.0], [3.17, 9.51, 3.0], [-0.0, 9.51, 3.0], [1.58, 7.92, 4.57], [1.58, 11.09, 4.57], [-1.58, 11.09, 4.57], [4.75, 7.92, 4.57], [3.17, 9.51, 6.17], [-0.0, 9.51, 6.16], [6.34, 6.34, 6.16], [3.17, 6.34, 6.17], [1.58, 7.92, 7.73], [1.58, 11.09, 7.73], [4.75, 4.75, 7.73], [4.75, 7.92, 7.73], [3.17, 9.5, 9.35], [-0.01, 9.5, 9.35], [6.33, 6.34, 9.33], [3.17, 6.34, 9.36], [1.58, 7.92, 10.85], [1.58, 11.05, 10.86], [4.76, 4.76, 10.85], [4.76, 7.92, 10.85], [3.18, 6.33, 12.76], [4.76, 7.92, 12.88], [6.31, 6.34, 12.78], [4.76, 4.76, 12.88], [0.0, 9.49, 12.76], [1.58, 11.01, 12.91], [3.17, 9.5, 12.76], [1.58, 7.91, 12.88], [4.75, 7.92, 14.85], [3.18, 6.33, 14.87], [4.74, 4.75, 14.85], [6.32, 6.35, 14.87], [1.59, 11.04, 14.87], [0.0, 9.49, 14.87], [1.58, 7.91, 14.85], [3.16, 9.51, 14.87], [3.12, 6.38, 16.97], [4.72, 7.95, 16.97], [0.05, 12.63, 16.96], [-1.56, 11.06, 16.97], [-0.05, 9.55, 16.97], [1.55, 11.12, 16.97], [3.22, 9.46, 16.97], [1.61, 7.89, 16.97], [-4.76, 6.34, 11.56]]}, "run_times": ["search for forms and paths on the learned potential PET-MAD, 13 runs (128 to 137 atoms): 1 to 814 s each on 8 vCPUs (AMD EPYC, AMD EPYC 9755, Intel Xeon).", "search for forms and paths on the learned potential PET-MAD (137 atoms): 1,746 s on 16 vCPUs (AMD EPYC 9755).", "force constants on the learned potential PET-MAD, from which DFT's optimiser starts, 6 runs (136 to 137 atoms): 40 to 70 s each on 8 vCPUs (AMD EPYC 9755).", "r²SCAN relaxations of forms, paths and saddles in the DFT code, 8 runs (136 to 137 atoms): 21 to 68 s each on one H100.", "r²SCAN single point, with a search for lower electronic states, in the DFT code, 7 runs (128 to 137 atoms): 36 to 53 s each on one H100.", "PBEsol stresses of the perfect crystal, for its lattice, in the DFT code (1 atoms): 4 s on 16 vCPUs (AMD EPYC).", "PBEsol single point, with a search for lower electronic states, in the DFT code, 3 runs (136 to 137 atoms): 24 to 25 s each on one H100.", "RPBE stresses of the perfect crystal, for its lattice, in the DFT code (1 atoms): 5 s on 16 vCPUs (AMD EPYC).", "RPBE single point, with a search for lower electronic states, in the DFT code, 3 runs (136 to 137 atoms): 26 to 28 s each on one H100.", "r²SCAN single point, with a search for lower electronic states, in the DFT code, 2 runs (128 to 136 atoms): 710 to 835 s each on 16 vCPUs (AMD EPYC, Intel Xeon).", "PBEsol single point, with a search for lower electronic states, in the DFT code, 5 runs (128 to 136 atoms): 151 to 633 s each on 16 vCPUs (Intel Xeon).", "RPBE single point, with a search for lower electronic states, in the DFT code, 5 runs (128 to 136 atoms): 161 to 770 s each on 16 vCPUs (AMD EPYC, AMD EPYC 9755, Intel Xeon).", "r²SCAN relaxations of forms, paths and saddles in the DFT code, 3 runs (128 to 129 atoms): 517 to 1,057 s each on 8 vCPUs (AMD EPYC 9755)."]}